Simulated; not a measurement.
{"formula": "SiSeS", "space_group": "P2_1/c", "property": "point defect", "of": {"defect": "F on S's site"}, "method": {"name": "r²SCAN+rVV10 supercell at one k-point, searched from several starting structures in PBEsol, corrected for its size, and set against HSE06's band edges", "program": "VASP 6.6.1, with our DFT code for the band edges and the permittivity, and pydefect 0.10.1 for the correction", "known_error": "Twenty donors' levels were 0.15 eV from measured ones on average, but the seven deeper than 0.1 eV were 0.4 off and the worst 1.4; formation energies were 0.5 eV off for Schottky and Frenkel pairs, nearly all in halides, and a like calculation of neutral oxygen vacancies was 0.8 eV off."}, "notes": ["Charges from +1 to −1 were calculated, in a supercell of 48 atoms whose images lie 10.8 Å apart. There, at one mean-value k-point, away from Γ, VASP relaxed nine defect structures with PBEsol, and then, with r²SCAN+rVV10, the best at each charge that the defect held. A relaxation stops, often at its first step in the second functional, once it is predicted to gain under 4 meV more in the first or 8 meV in the second, and that gain is counted. One that runs out of steps may have up to 50 meV left. The size correction (after Kumagai and Oba) uses a static permittivity of 4.3 to 7.4 by axis.", "F₂ is taken as no richer than at 1000 K and 1 bar, and all else is at 0 K.", "The remaining notes are on the crystal's structure and ground state.", "The gap in r²SCAN+rVV10 is typically 20 to 30% too narrow, by our tests."], "caution": "Some of these results are doubtful; see the notes after them.", "structure": {"cell": {"a": 6.657, "b": 7.685, "c": 6.173, "beta": 108.12}, "sites": [["Si", "4e", 0.1267, 0.1316, 0.1242], ["Se", "4e", 0.2684, 0.129, 0.5122], ["S", "4e", 0.2099, 0.6148, 0.5143]], "relaxed_in": "r²SCAN+rVV10", "starting_structure": "a calculated one, made by putting other elements into a structure from the Materials Project or the Crystallography Open Database and relaxing it with the learned potential PET-OMat"}, "values": {"host_band_gap_eV": 3.69, "stable_charges": [1, 0, -1], "transition_levels": [{"charges": "+1/0", "above_valence_band_eV": 1.54, "below_conduction_band_eV": 2.15}, {"charges": "0/-1", "above_valence_band_eV": 2.17, "below_conduction_band_eV": 1.53}], "formation_energy_with_fermi_level_at_valence_band_top_eV": {"+1": 0.16, "0": 1.7, "-1": 3.87}, "formation_energy_with_fermi_level_in_mid_gap_eV": 1.7, "growth_for_these_energies": {"favours_the_defect": "most", "chemical_potentials_from_elements_at_0_K_eV": {"F": -4.25, "S": -1.13}, "in_equilibrium_with": ["the phases into which the crystal would decompose, in its place", "elemental Si", "solid SiSe₂ (structure by analogy)", "solid SiF₄ from the Materials Project"]}, "unpaired_electrons": {"+1": 0, "0": 1, "-1": 0}, "capture_of_a_carrier": {"charge_before": 1, "captures": "electron", "zero_phonon_line_eV": 2.15, "relaxation_energy_eV": 1.36, "mean_phonon_energy_meV": 14, "huang_rhys_factor": 96.8, "classical_barrier_to_nonradiative_capture_eV": 0.11, "emission_peak_if_radiative_eV": 0.79, "emission_width_at_300_K_eV": 0.63}}, "ground_state": {"method": "r²SCAN+rVV10", "program": "our DFT code", "energy_above_hull_meV_per_atom": 5, "magnetic_order": "none"}, "notes_on_the_results": {"notes": ["Aligned by the mean electrostatic potential, HSE06's valence-band top lies 0.37 eV below r²SCAN+rVV10's, and its conduction-band bottom 0.25 eV above r²SCAN+rVV10's, whose gap is 3.07 eV with the supercell's settings. Unless it is said below, a deep level stays put while those edges move, so its depth changes by that edge's shift.", "At a charge of +1, it has 2 Si at 1.81 to 1.87 Å, where S had 2 Si at 2.14 Å, and lies 0.7 Å off the site. At a charge of 0, with one unpaired electron and 50% of the atoms' spin on one Si, it has 1 Si at 1.60 Å, where S had 2 Si at 2.14 Å (of which 1 Si is now 3.32 Å away), and lies 0.6 Å off the site, and one Si atom has moved 1.1 Å away from the defect's site. At a charge of −1, it has 1 Si at 1.61 Å, where S had 2 Si at 2.14 Å (of which 1 Si is now 2.97 Å away), and lies 1.2 Å off the site, and one Si atom has moved 0.8 Å off its site.", "These energies put the crystal 5 meV per atom above its competing phases of other formulas, which is within the functional's error, so it is taken as level with them, which narrows the chemical potentials' range or fixes them.", "At a charge of +1 the defect can capture an electron from the conduction-band bottom, which frees 2.15 eV. The atoms then move, by 6.6 amu^½ Å in mass-weighted distance, and give 1.36 eV to phonons, so the emission peaks at 0.79 eV. Of that relaxation, 0.06 eV is the correction for the cell's size, mostly for the ions' polarisation beyond it. The motion and its forces are only those within the cell. By the forces that set off that motion, the phonons' mean energy is 14 meV, and so the Huang–Rhys factor is 97. That makes the band 0.33 eV wide at half its height in the cold, and 0.63 eV at 300 K. The two states' parabolas cross 0.11 eV up, which is the classical barrier to capture without light. Any error in HSE06's gap passes into these energies. Stiff modes rule the phonons' mean energy, so the Huang–Rhys factor is a lower bound. The electron is taken from its band's edge, though by this method it first traps itself in this crystal, by perhaps 0.19 eV, which would lower the zero-phonon line by as much. In our tests in GaN, this method's emission peaks were 0.15 to 0.9 eV too low.", "Only the nearest neighbours are listed, so longer bonds may be left out. HSE06 often makes so wide a gap too narrow, by a few tenths of an eV or, in the widest, by over 2 eV, so levels may lie further from one edge or both than is given, and one just inside the true gap may be missed. The edges' error also passes into the formation energies of charged states, and of those with a shallow or localised carrier."]}, "run_times": {"this_property": ["Our DFT code, r²SCAN single point, 2 runs (12 atoms): 4 s (36 k-points) and 11 s (144 k-points) on 4 vCPUs (AMD EPYC).", "Our DFT code, r²SCAN single point with band energies (12 atoms, 36 k-points, bands at 99 k-points): 10 s on 16 vCPUs (Intel Xeon).", "Our DFT code, r²SCAN single point with band energies, 3 runs (12 atoms): from 9 s (36 k-points, bands at 15 k-points) to 19 s (72 k-points, bands at 4 k-points) on 4 vCPUs, summing to 43 s.", "Our DFT code, HSE06 single point with band energies (12 atoms, 20 k-points, bands at 3 k-points): 81 s on 16 vCPUs (AMD EPYC).", "Our DFT code, r²SCAN DFPT Γ-point phonons, permittivity and Born charges with their ground state (12 atoms, 36 k-points, further k-points of its own for the field's response): 29 s on 16 vCPUs (AMD EPYC).", "pydefect, finite-size charge corrections, 9 runs: 2 to 4 s each on 4 vCPUs (AMD EPYC), summing to 28 s.", "Its runs, timed or not, include those on the perfect crystal, and any on an element, but not those behind its hull of competing phases."]}}